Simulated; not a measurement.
{"material": "amorphous Si₈₉C₆N₅ at 2.272 g/cm³", "nominal_atomic_percent": {"C": 6.0, "N": 5.0, "Si": 89.0}, "how_its_cells_were_made": "Learned potentials (NEPs) cooled 6 melts of about 100 atoms (starting temperature 2200 to 2600 K) at 4.8 to 21 K/ps, at the stated density. Of several coolings of each, the amorphous one of lowest energy was annealed by the learned potential PET-MAD. The amorphous ones were 1 from NEP89 and 5 from the NEP fitted to PBEsol. VASP, in r²SCAN+rVV10 without spin, then relaxed each glass's atoms at 0 K. Springs hindered gas molecules from forming while it was hot. The density is an input. So fast a quench leaves far more dangling bonds than a real film has, and the composition may really crystallise or unmix.", "cell": "Number 1 of 6. One cell's values scatter about the glass's.", "atoms_in_the_cell": {"C": 6, "N": 4, "Si": 87}, "structure": {"method": "A learned potential's quench, last relaxed in r²SCAN+rVV10 by our DFT code.", "cubic_cell_side_angstrom": 12.341, "positions_angstrom": {"C": [[4.44, 10.93, 2.5], [0.87, 11.98, 4.57], [1.62, 9.94, 2.04], [3.66, 0.57, 4.59], [2.71, 9.59, 4.75], [5.66, 10.79, 5.5]], "N": [[2.18, 0.46, 1.98], [11.86, 9.48, 3.97], [9.11, 9.83, 7.52], [1.4, 2.55, 3.61]], "Si": [[7.44, 11.5, 5.12], [8.24, 1.63, 10.32], [0.89, 5.28, 10.15], [12.28, 0.56, 11.62], [5.47, 7.62, 7.2], [10.41, 10.3, 4.54], [4.24, 5.37, 9.12], [0.17, 4.85, 7.94], [1.13, 10.23, 3.84], [8.79, 9.12, 5.93], [2.83, 11.23, 1.54], [3.28, 10.98, 11.59], [10.87, 1.26, 2.57], [1.19, 11.28, 10.42], [2.29, 1.92, 8.25], [8.43, 10.31, 3.14], [9.72, 7.05, 11.31], [0.06, 9.9, 1.03], [10.43, 5.62, 5.25], [11.37, 5.31, 11.67], [6.99, 6.17, 4.14], [8.48, 1.42, 2.19], [7.33, 6.37, 8.01], [2.18, 9.53, 6.61], [0.23, 8.39, 7.6], [1.74, 6.18, 4.51], [2.0, 0.88, 3.68], [0.79, 6.75, 2.37], [6.83, 12.16, 10.65], [8.79, 11.58, 1.19], [7.11, 2.34, 8.23], [5.97, 9.79, 2.22], [1.5, 11.73, 6.39], [3.51, 7.71, 9.87], [7.87, 5.26, 2.17], [0.3, 2.83, 2.24], [3.47, 0.57, 6.55], [2.12, 3.79, 4.66], [4.03, 9.25, 8.1], [11.39, 0.21, 4.62], [6.39, 9.05, 5.59], [7.23, 3.25, 1.16], [6.4, 8.81, 0.14], [10.6, 1.59, 10.27], [11.12, 11.86, 0.99], [11.51, 8.46, 2.53], [0.11, 9.34, 11.12], [1.01, 3.08, 6.7], [5.05, 1.47, 3.67], [10.1, 9.34, 10.76], [4.12, 5.7, 6.73], [10.27, 8.92, 8.45], [10.0, 5.7, 2.96], [10.21, 4.66, 8.39], [5.6, 12.3, 1.8], [6.45, 4.47, 9.25], [5.03, 11.3, 7.23], [9.24, 8.01, 2.5], [4.87, 3.02, 1.65], [8.5, 6.76, 5.89], [6.72, 0.01, 8.38], [4.12, 11.0, 4.37], [3.99, 8.71, 11.98], [3.3, 7.96, 3.93], [5.84, 4.61, 5.45], [7.69, 3.7, 11.2], [0.1, 6.47, 6.22], [9.99, 3.82, 10.56], [1.58, 1.58, 0.71], [8.03, 7.11, 0.65], [9.4, 6.78, 8.97], [4.87, 0.35, 11.86], [0.7, 0.06, 8.42], [11.84, 4.99, 1.62], [3.56, 2.42, 12.02], [7.54, 2.98, 5.98], [2.79, 3.7, 10.04], [9.75, 3.66, 6.31], [2.53, 8.27, 1.7], [1.13, 7.63, 9.75], [8.0, 10.39, 11.65], [11.3, 1.9, 6.29], [7.31, 1.34, 4.28], [4.36, 3.76, 3.85], [5.63, 7.99, 3.73], [8.77, 11.55, 7.37], [10.76, 0.61, 8.16]]}}, "density": {"method": "It's an input.", "g_per_cm3": 2.27}, "pressure": {"method": "The static pressure at that density, in r²SCAN+rVV10 by our DFT code.", "known_error": "It was within 1.5 GPa of VASP's in 19 films. It depends on the quench, and isn't a prediction of a deposited film's stress.", "gpa": -2.2}, "thermal_conductivity": {"method": "Calculated by the harmonic theory of Allen and Feldman, in r²SCAN+rVV10 without spin, by our plane-wave PAW DFT code. That relaxed the cell's atoms again at its volume, to 0.003 eV/Å, and found its force constants by perturbation theory, at 500 eV and the k-point (¼, ¼, ¼). They were interpolated to 4×4×4 wavevectors. The long-ranged forces of the Born charges are left out in this cell, where the filled and empty levels at that k-point, which may be a defect's, lie within 0.5 eV, and the levels there are smeared by 0.05 eV. A mode's diffusivity sums its couplings to the others by the heat flux, and we gave that sum's delta function a Gaussian's standard deviation of 1.2 meV, which is four spacings of the lower half of the modes. The modes have Bose–Einstein statistics, and the structure is frozen at every temperature. Anharmonicity, the long free paths of sound waves, any electrons' heat and a film's interfaces are left out.", "known_error": "It failed its check, and can read far too low. For 17 films of silicon nitride, silicon and carbon at room temperature, it gave a median 0.7 of the measured value, and 0.4 to 1.0 for eight in ten. It told them apart no better than one constant does. Hydrogenated silicon came out at a third of the measured value, and a bulk diamond-like carbon at under a tenth. Three carbon films read 0.8 to 1.5 at room temperature, and 0.4 to 0.9 at 100 K.", "cautions": ["Some of these results are doubtful; see the notes after them."], "at_300_k_w_per_m_k": 0.707, "along_x_y_and_z_at_300_k_w_per_m_k": [0.757, 0.701, 0.662], "by_temperature_w_per_m_k": {"100 K": 0.415, "150 K": 0.553, "200 K": 0.631, "250 K": 0.678, "300 K": 0.707, "400 K": 0.739, "500 K": 0.755, "600 K": 0.764}, "notes_on_the_results": {"cautions": ["In this cell, halving or doubling the Gaussian changes the value at 300 K by 11%.", "In this cell, halving or doubling the Gaussian changes the value at 100 K by 18%."]}}, "run_times": ["r²SCAN+rVV10 relaxation, perturbation theory and Allen–Feldman sums in our DFT code (97 atoms): 628 s on 16 vCPUs (AMD EPYC)."]}